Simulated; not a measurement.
{"formula": "La2AuIn2", "space_group": "C2/m", "property": "orbital make-up of the electronic states", "method": {"name": "r²SCAN, with Löwdin's projections of the states", "program": "our DFT code", "known_error": "In our tests on 61 crystals, our DFT code and VASP agreed within 0.05 eV on a centre and 1 point on a share nine times in ten, but another choice of orbitals often changes a share by 10 to 60% of itself, and typically moves a centre by 0.1 eV, or by 0.3 for an early metal's d and 0.7 for a metal's p."}, "notes": ["Our DFT code projects the states on free atoms' orbitals, made orthogonal by Löwdin's method, and our own script averages over energy, so counts and shares are approximate.", "A shell's centre is the mean energy of the middle 80% of its filled states, over all its element's atoms, and its marks are the means around their 10% and 90% points. Its count includes its share of the bonds, so a formally empty shell has one too.", "Energies are from the Fermi level, and states are counted down to −12 eV, or −17 for La 5d, In 5s and In 5p. A shell may have gaps between its marks, so its centre is a mean and needn't be a level. Weight in a distant band can pull a mark far out, and the centre too.", "Densities of states are of both spins, and are converged to about 5%, except beside narrow peaks and in dips. Those at the Fermi level are averaged over about 0.1 eV, so beside a steep edge they take in its tail.", "The rest of the states lies in shells that aren't named, such as most elements' outer s, or in no orbital, as between the atoms. Most metals' empty p shells aren't projected on, so their neighbours' counts and shares take in part of that weight.", "The d shell of La is wide enough to take in part of the neighbours' states, so its weight in the filled states and at the Fermi level can be too high.", "The f shell of La is empty in the free atom, so its count is mixed in from other states, and its weight in the filled states and at the Fermi level depends much on the projection.", "These states are calculated without spin–orbit coupling, which would split Au 5d and In 5p."], "structure": {"cell": {"a": 11.443, "b": 4.795, "c": 11.732, "beta": 117.19}, "sites": [["La", "4i", 0.0175, 0, 0.3322], ["La", "4i", 0.1853, 0, 0.1178], ["Au", "4i", 0.2748, 0, 0.6651], ["In", "4i", 0.355, 0, 0.4448], ["In", "4i", 0.4722, 0, 0.1118]], "relaxed_in": "r²SCAN", "starting_structure": "a calculated one from the Alexandria database"}, "values": {"filled_shells": {"La 5d": {"electrons_per_atom": 2.0, "centre_eV": -1.79, "lower_mark_eV": -5.5, "upper_mark_eV": -0.2}, "La 4f": {"electrons_per_atom": 0.1, "centre_eV": -1.17, "lower_mark_eV": -4.5, "upper_mark_eV": -0.1}, "Au 5d": {"electrons_per_atom": 9.5, "centre_eV": -4.64, "lower_mark_eV": -5.3, "upper_mark_eV": -4.0}, "In 5s": {"electrons_per_atom": 1.2, "centre_eV": -5.41, "lower_mark_eV": -7.1, "upper_mark_eV": -2.3}, "In 5p": {"electrons_per_atom": 2.3, "centre_eV": -1.67, "lower_mark_eV": -5.1, "upper_mark_eV": -0.2}}, "states_at_the_fermi_level_per_eV_per_atom": 0.73, "mean_states_per_eV_per_atom_in_ranges_from_the_fermi_level": {"−1.5 to 0 eV": 0.8, "−0.3 to 0 eV": 0.89, "0 to 0.3 eV": 0.54, "0 to 1.5 eV": 0.7}, "shares_at_the_fermi_level_percent": {"La 5d": 48, "In 5p": 36, "La 4f": 6, "Au 5d": 2, "In 5s": 1, "the rest": 7}, "states_at_the_fermi_level_per_eV_per_atom_of_its_element": {"La 5d": 0.87, "La 4f": 0.1, "Au 5d": 0.087, "In 5s": 0.023, "In 5p": 0.65}}, "ground_state": {"method": "r²SCAN", "program": "our DFT code", "energy_above_hull_meV_per_atom": 49, "magnetic_order": "none"}, "notes_on_the_results": {"notes": ["Within 1.5 eV of the Fermi level the density of states, per eV and atom and averaged over about 0.1 eV, is highest (1.18) at the upper end of that range. Within 1.5 eV of the Fermi level it is lowest (0.42) at the lower end of that range."]}, "run_times": {"this_property": ["Our DFT code, r²SCAN single point with density of states (10 atoms, 8×8×8 k-mesh, 15×15×15 k-mesh for the density of states): 91 s on 16 vCPUs (AMD EPYC)."]}}